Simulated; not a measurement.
{"formula": "CaRh3B2", "space_group": "P6/mmm", "property": "orbital make-up of the electronic states", "method": {"name": "r²SCAN, with Löwdin's projections of the states", "program": "our DFT code", "known_error": "In our tests on 61 crystals, our DFT code and VASP agreed within 0.05 eV on a centre and 1 point on a share nine times in ten, but another choice of orbitals often changes a share by 10 to 60% of itself, and typically moves a centre by 0.1 eV, or by 0.3 for an early metal's d and 0.7 for a metal's p."}, "notes": ["Our DFT code projects the states on free atoms' orbitals, made orthogonal by Löwdin's method, and our own script averages over energy, so counts and shares are approximate.", "A shell's centre is the mean energy of the middle 80% of its filled states, over all its element's atoms, and its marks are the means around their 10% and 90% points. Its count includes its share of the bonds, so a formally empty shell has one too.", "Energies are from the Fermi level, and states are counted down to −12 eV, or −17 for B 2p. A shell may have gaps between its marks, so its centre is a mean and needn't be a level. Weight in a distant band can pull a mark far out, and the centre too.", "Densities of states are of both spins, and are converged to about 5%, except beside narrow peaks and in dips. Those at the Fermi level are averaged over about 0.1 eV, so beside a steep edge they take in its tail.", "The rest of the states lies in shells that aren't named, such as most elements' outer s, or in no orbital, as between the atoms. Most metals' empty p shells aren't projected on, so their neighbours' counts and shares take in part of that weight.", "The empty d shell of Ca is projected on for the shares, and not for the counts.", "The d shell of Ca is wide enough to take in part of the neighbours' states, so its weight at the Fermi level can be too high."], "values": {"filled_shells": {"Rh 4d": {"electrons_per_atom": 8.3, "centre_eV": -3.31, "lower_mark_eV": -6.2, "upper_mark_eV": -1.4}, "B 2p": {"electrons_per_atom": 2.4, "centre_eV": -4.52, "lower_mark_eV": -6.7, "upper_mark_eV": -1.5}}, "states_at_the_fermi_level_per_eV_per_atom": 0.18, "mean_states_per_eV_per_atom_in_ranges_from_the_fermi_level": {"−1.5 to 0 eV": 0.37, "−0.3 to 0 eV": 0.15, "0 to 0.3 eV": 0.23, "0 to 1.5 eV": 0.38}, "shares_at_the_fermi_level_percent": {"Rh 4d": 57, "B 2p": 19, "Ca 3d": 9, "the rest": 16}, "states_at_the_fermi_level_per_eV_per_atom_of_its_element": {"Ca 3d": 0.091, "Rh 4d": 0.2, "B 2p": 0.099}}, "structure": {"cell": {"a": 5.56, "c": 2.914}, "sites": [["Ca", "1a", 0, 0, 0], ["Rh", "3g", 0.5, 0, 0.5], ["B", "2c", "1/3", "2/3", 0]], "relaxed_in": "r²SCAN", "starting_structure": "a measured one from the Crystallography Open Database"}, "ground_state": {"method": "r²SCAN", "program": "our DFT code", "energy_above_hull_meV_per_atom": 0, "magnetic_order": "none"}, "notes_on_the_results": {"notes": ["Within 1.5 eV of the Fermi level the density of states, per eV and atom and averaged over about 0.1 eV, is highest (1.11) at the lower end of that range. Within 1.5 eV of the Fermi level it is lowest (0.15) at −0.10 eV."]}, "run_times": {"this_property": ["Our DFT code, r²SCAN single point with density of states, 2 runs (6 atoms, 768 k-points, 4,312-point k-mesh for the density of states): 11 to 25 s each on 4 vCPUs.", "Of these, the runs added for the analysis of the shells used 1.7 vCPU-minutes.", "Of these, the runs added for the analysis of the Fermi level used 44 vCPU-seconds."]}}